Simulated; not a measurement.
{"formula": "Ba2SrCaSe4", "space_group": "P2/m", "property": "band gap", "method": {"name": "HSE06, without phonons or spin–orbit coupling, but for the values that name the coupling", "program": "dft", "known_error": "In our tests on 150 semiconductors to which it gave 1 to 4 eV, HSE06 missed the measured gap by 0.3 eV on average, and was up to about 1 eV too narrow in ionic ones."}, "notes": ["The change that spin–orbit coupling makes to the gap is from HSE06 made self-consistent with it.", "In our tests on 16 gaps under 4 eV, HSE06 with the coupling was 0.2 eV narrower than measured on average, and it can be 1 eV narrower in an ionic crystal.", "Coordinates of k are in the reciprocal axes of the conventional cell."], "structure": {"cell": {"a": 7.763, "b": 4.484, "c": 7.786, "beta": 109.41}, "sites": [["Ba", "1a", 0, 0, 0], ["Ba", "1e", 0.5, 0.5, 0], ["Sr", "1f", 0, 0.5, 0.5], ["Ca", "1g", 0.5, 0, 0.5], ["Se", "2m", 0.2496, 0, 0.7316], ["Se", "2n", 0.2628, 0.5, 0.2718]], "relaxed_in": "r²SCAN+rVV10", "starting_structure": "a calculated one from the Alexandria database"}, "values": {"band_gap_eV": 2.76, "gap_type": "indirect, but nearly direct", "valence_top_at": "Γ", "conduction_bottom_at": "zone-boundary point k = (0.5, 0.5, −0.5)", "least_direct_gap_eV": 2.78, "least_direct_gap_at": "Γ", "band_gap_with_spin_orbit_eV": 2.63, "least_direct_gap_with_spin_orbit_eV": 2.65}, "ground_state": {"method": "r²SCAN+rVV10", "program": "dft", "energy_above_hull_meV_per_atom": 31, "band_gap_eV": 2.27, "magnetic_order": "none"}, "run_times": {"this_property": ["HSE06 single point with band energies, 2 runs (8 atoms): 13 s (16 k-points, bands at 2 k-points) and 24 s (45 k-points, bands at 4 k-points) on 16 vCPUs (AMD EPYC).", "r²SCAN+SOC single point with band energies (8 atoms, 32 k-points, with a search for the band edges over many further k-points): 15 s on 16 vCPUs (AMD EPYC).", "HSE06+SOC single point (8 atoms, 16 k-points): 53 s on 16 vCPUs (AMD EPYC).", "r²SCAN single point, 2 runs (8 atoms): 8 s (36 k-points) and 19 s (144 k-points) on 4 vCPUs (AMD EPYC).", "r²SCAN single point with band energies, 2 runs (8 atoms, 36 k-points): 13 s (bands at 19 k-points) and 24 s (bands at 94 k-points) on 4 vCPUs (AMD EPYC).", "Together these used 32 vCPU-minutes."]}}